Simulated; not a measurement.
{"formula": "Mn6TaO12", "space_group": "R-3", "property": "band gap", "method": {"name": "HSE06, without phonons or spin–orbit coupling", "program": "dft", "known_error": "In our tests HSE06 and r²SCAN disagreed on which magnets are half-metals, as on Co₂MnSi and Co₂FeSi, and we have no test of one spin's gap against measurement."}, "notes": ["HSE06 exaggerates a metal's splitting of the spins, and can make a half-metal of one that really has no such gap, or no moments.", "The calculation keeps the crystal's symmetry, so it could miss a gap that needs orbitals or charges to order, or atoms to pair.", "The remaining notes are on the crystal's structure and ground state.", "r²SCAN+U can choose the wrong magnetic order, or give one to a crystal that really has none.", "With a U, an order of the d orbitals can distort a crystal far more than it really does."], "caution": "The crystal's structure or ground state is in some doubt; see the notes after the results.", "structure": {"cell": {"a": 8.824, "c": 17.951}, "sites": [["Mn", "18f", 0.0072, 0.7689, 0.4328], ["Mn", "18f", 0.0583, 0.8025, 0.9077], ["Ta", "6c", 0, 0, 0.2761], ["O", "18f", 0.0027, 0.1892, 0.67], ["O", "18f", 0.0145, 0.2362, 0.4557], ["O", "18f", 0.0461, 0.8445, 0.0743], ["O", "18f", 0.0548, 0.8484, 0.7921]], "relaxed_in": "r²SCAN+U (U = 1.7 eV on Mn)", "starting_structure": "a calculated one from the Alexandria database"}, "values": {"band_gap_eV": 0.0, "gap_of_one_spin_eV": 5.14, "sizes_of_the_largest_moments_within_atomic_spheres_μB": {"Mn": 3.32}}, "ground_state": {"method": "r²SCAN+U", "program": "dft", "energy_above_hull_meV_per_atom": 65, "band_gap_eV": 0.0, "band_gap_with_spin_orbit_eV": 0.0, "magnetic_order": "ferromagnetic", "kind_of_order_is_decided_in_this_method": false}, "notes_on_the_results": {"notes": ["The bands touch, cross or nearly do, so any gap is under 0.05 eV.", "The band edges aren't followed once the gap has closed, so how far the bands overlap or have crossed is unknown.", "It is a half-metal in HSE06: the minority spin has a gap of 5.14 eV, with the Fermi level about 1.8 eV above the gap's lower edge.", "In r²SCAN+U it is a half-metal too.", "The remaining notes are on the crystal's structure and ground state.", "The crystal's relaxation began in space group R-3 with 19 atoms in the primitive cell, and didn't keep that symmetry.", "The ground state's Fermi level lies about 0.2 eV below a gap of about 0.6 eV, with 2 holes between them for every 38 atoms.", "The crystal comes out as a metal with its U, which suits insulators: a U favours moments, and an order of charges or orbitals that would open a gap can be missed."]}, "run_times": {"this_property": ["HSE06 single point with band energies, 2 runs (38 atoms, 50 k-points, bands at 7 k-points, spin-polarised): 2.6 to 3.2 min each on 32 vCPUs (AMD EPYC).", "PBEsol+U single point, 2 runs (38 atoms, 9 k-points, spin-polarised): 13 to 15 s each on 4 vCPUs (AMD EPYC).", "PBEsol+U search for the lowest filling of the orbitals (38 atoms, 9 k-points, spin-polarised, light settings): 24 s on 4 vCPUs (AMD EPYC).", "Together these used 3.2 vCPU-hours."]}}